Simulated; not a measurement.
{"reaction": "TiF2Cl2 → TiF2Cl + Cl", "what": "Loss of Cl from dichlorodifluorotitanium as a radical, in the gas", "about": "Each species is calculated as one uncharged molecule in vacuum, in its lowest form found, whatever its form in a real solid, liquid or vapour. Molecules are chosen to fill series, and some have never been made.", "series": ["Loss of Cl from MF2Cl2 as a radical, in the gas", "Loss of Cl from TiCl2Z2 as a radical, in the gas", "Loss of Cl from TiClₙF₄₋ₙ as a radical, in the gas"], "method": {"program": "The DFT code, in Gaussian basis sets, with all electrons and scalar relativity (X2C).", "structures": "Shapes, conformers and spins were searched with the learned potential OrbMol-v2. The lowest few of each spin were then relaxed in PBE0-D3(BJ), which also gave the harmonic vibrations. That used x2c-TZVPPall on C and H, and the energies' basis on other atoms.", "energies": "Single points on those structures, each with a search for lower electronic states, in x2c-TZVPPall (quadruple zeta from K on) with added diffuse functions, and with no counterpoise correction. Open shells are unrestricted, and so is a singlet where that lowers it. Each species has the spin that is lowest in ωB97M-V, which is the main method. ωB97M(2) is a double hybrid. Its second-order term can fail badly for a partly filled d shell, above all in the first row.", "CCSD(T)": "On restricted Hartree–Fock orbitals, in x2c-TZVPPall, plus MP2's change on going to x2c-QZVPPall with added diffuse functions. Hf to Hg instead have cc-pwCVTZ-PP and cc-pwCVQZ-PP, with core potentials. The valence is correlated, with any shells just under it, and the rest is frozen. It isn't extrapolated to a complete basis.", "thermal_terms": "An ideal gas at 1 bar, of rigid rotors with PBE0-D3(BJ)'s unscaled harmonic vibrations. The entropy of modes under about 100 cm⁻¹ is damped by Grimme's formula. Only one conformer counts, so entropies and free energies of floppy molecules are rough. All the methods share these terms, and the spin–orbit shift.", "charges_and_bond_orders": "Intrinsic charges and spin populations come from the DFT code's own form of intrinsic atomic orbitals, and bond orders are Wiberg–Mayer indices in similar orbitals.", "spin_orbit_coupling": "Only degenerate radicals' first-order lowering is counted, from their PBE0 orbitals, or for a free atom from the DFT code's built-in PBE atom."}, "check_against_measurements": "On 30 measured transition metals' bond enthalpies (nearly all to F, Cl or methyl, and none of them to Zr or Hf), ωB97M-V is off by a mean of 18 kJ/mol (4.8%), and passes the marks that were set beforehand. Its changes between like molecules are 23% off, and 47 of the 49 clear ones have the right sign. The other methods' mean errors are PBE0-D3(BJ) 3.7%, r²SCAN-D4 6.2%, ωB97M(2) 5.3%, CCSD(T) 3.8% on 25. CCSD(T)'s leaves out 1 case with a free Cu atom or opposed spins, withheld by a rule made after this check showed that such values can be far off.", "check_of_the_search": "Of 139 random reactions that were searched again, with 2.5 times the effort and other random starts, 0 of 263 species and 2 of 32 saddles came out over 4 kJ/mol lower. The largest fall in a barrier was 41 kJ/mol (13%). The reaction enthalpies moved by a mean of 0.1 kJ/mol (0.04%). That leaves out 1 whose repeat hadn't ended.", "products_less_reactants": {"enthalpy_at_298_K_kJ_per_mol": {"ωB97M-V": 367.4, "PBE0-D3(BJ)": 380.9, "r²SCAN-D4": 417.3, "ωB97M(2)": 383.6, "CCSD(T)": 379.4}, "agreement": "The 5 values agree on its sign. They span 50 kJ/mol, or 14% of ωB97M-V's.", "its_parts_kJ_per_mol": {"ωB97M-V electronic energy": 374.3, "spin–orbit shift": -3.7, "PBE0-D3(BJ) zero-point energy": -6.2, "heating to 298 K": 3.0}, "PBE0-D3(BJ)_entropy_at_298_K_J_per_mol_K": 142, "ωB97M-V_Gibbs_energy_at_1_bar_kJ_per_mol": {"298 K": 325, "500 K": 296, "700 K": 268}, "D3(BJ)_dispersion's_part_of_PBE0's_value_kJ_per_mol": 6.1}, "the_broken_bond_in_PBE0-D3(BJ)": {"ligand": "Cl", "distances_Å": {"Ti–Cl": 2.172}, "bond_order": 1.05, "relaxed_force_constant_N_per_m": 269, "ligand's_intrinsic_charge_e": -0.33, "ligand's_Bader_charge_e": -0.53, "electronic_energy_to_part_the_unrelaxed_fragments_kJ_per_mol": 420, "their_relaxation_afterwards_kJ_per_mol": {"the rest": -33, "the ligand": 0}}, "ceilings_on_the_rate": {"method": "A rough ceiling, as no path was searched: the equilibrium constant, times the rate at which the two products would rejoin if every collision of hard spheres 5 Å across did so, and at most kT/h. A barrier to rejoining, a change of spin or the need to line up makes the real rate lower, perhaps by powers of ten. It's the forward rate alone, in the high-pressure limit, so a small molecule at a reactor's pressure can be far slower, and a surface far faster. The rates aren't checked against measurements, and an error of 10 kJ/mol changes one 8-fold at 300 °C. The methods share their entropies, whose error can be tenfold too, and isn't in the spread.", "200 °C": {"log10_of_the_rate_per_s": {"ωB97M-V": -23.3, "PBE0-D3(BJ)": -24.8, "r²SCAN-D4": -28.8, "ωB97M(2)": -25.1, "CCSD(T)": -24.6}, "spread_across_methods_in_powers_of_ten": 5.5, "in_ωB97M-V": {"set_by": "the products' parting", "ΔH_kJ_per_mol": 368, "log10_of_the_prefactor_of_exp(−ΔH/RT)_per_s": 17.3}}, "300 °C": {"log10_of_the_rate_per_s": {"ωB97M-V": -16.2, "PBE0-D3(BJ)": -17.5, "r²SCAN-D4": -20.8, "ωB97M(2)": -17.7, "CCSD(T)": -17.3}, "spread_across_methods_in_powers_of_ten": 4.5, "in_ωB97M-V": {"set_by": "the products' parting", "ΔH_kJ_per_mol": 368, "log10_of_the_prefactor_of_exp(−ΔH/RT)_per_s": 17.3}}, "400 °C": {"log10_of_the_rate_per_s": {"ωB97M-V": -11.3, "PBE0-D3(BJ)": -12.4, "r²SCAN-D4": -15.2, "ωB97M(2)": -12.6, "CCSD(T)": -12.2}, "spread_across_methods_in_powers_of_ten": 3.9, "in_ωB97M-V": {"set_by": "the products' parting", "ΔH_kJ_per_mol": 368, "log10_of_the_prefactor_of_exp(−ΔH/RT)_per_s": 17.2}}}, "species": [{"species": "TiF2Cl2", "name": "dichlorodifluorotitanium", "formula": "Cl2F2Ti", "spin": "singlet", "starts_relaxed": {"by the learned potential": 16, "by DFT, until clearly higher": 3}, "in_PBE0-D3(BJ)": {"bonds_to_the_centre": [{"ligand": "F", "count": 2, "distances_Å": {"Ti–F": 1.734}, "bond_order": 0.93, "relaxed_force_constant_N_per_m": 477, "ligand's_intrinsic_charge_e": -0.42}, {"ligand": "Cl", "count": 2, "distances_Å": {"Ti–Cl": 2.172}, "bond_order": 1.05, "relaxed_force_constant_N_per_m": 269, "ligand's_intrinsic_charge_e": -0.33}], "angles_degrees": {"Cl–Ti–Cl": [110], "Cl–Ti–F": [109, 110], "F–Ti–F": [109]}, "centre's_charge_e": {"intrinsic": 1.5, "Bader": 2.28}, "dipole_moment_D": 0.23, "highest_filled_level_eV": -9.86, "orbital_gap_eV": 6.33, "zero_point_energy_kJ_per_mol": 20.2, "entropy_at_298_K_J_per_mol_K": 344, "strongest_harmonic_infrared_bands_[cm⁻¹,km/mol]": [[203, 5], [449, 32], [518, 192], [769, 187], [803, 194]], "atoms_Å": "Ti 0.000 0.000 0.000; F 0.104 1.204 1.243; F -0.398 -1.526 0.721; Cl -1.547 0.555 -1.420; Cl 1.913 -0.156 -1.016"}}, {"species": "TiF2Cl", "name": "chlorodifluorotitanium", "formula": "ClF2Ti", "spin": "doublet", "⟨S²⟩_in_ωB97M-V": 0.752, "starts_relaxed": {"by the learned potential": 16, "by DFT, until clearly higher": 5}, "in_PBE0-D3(BJ)": {"bonds_to_the_centre": [{"ligand": "F", "count": 2, "distances_Å": {"Ti–F": 1.763}, "bond_order": 0.85, "relaxed_force_constant_N_per_m": 427, "ligand's_intrinsic_charge_e": -0.5}, {"ligand": "Cl", "count": 1, "distances_Å": {"Ti–Cl": 2.207}, "bond_order": 0.94, "relaxed_force_constant_N_per_m": 240, "ligand's_intrinsic_charge_e": -0.44}], "angles_degrees": {"Cl–Ti–F": [120], "F–Ti–F": [121]}, "centre's_charge_e": {"intrinsic": 1.44, "Bader": 1.98}, "centre's_intrinsic_spin_population": 1.04, "dipole_moment_D": 0.3, "highest_filled_level_eV": -7.44, "orbital_gap_eV": 4.55, "zero_point_energy_kJ_per_mol": 14.0, "entropy_at_298_K_J_per_mol_K": 322, "strongest_harmonic_infrared_bands_[cm⁻¹,km/mol]": [[104, 36], [173, 7], [441, 65], [715, 172], [771, 252]], "atoms_Å": "Ti 0.000 0.000 0.000; F 0.344 1.054 -1.371; F 1.226 -0.319 1.227; Cl -1.992 -0.932 0.183"}}, {"species": "Cl", "name": "chlorine atom", "formula": "Cl", "smiles": "[Cl]", "spin": "doublet", "⟨S²⟩_in_ωB97M-V": 0.752}], "run_times": ["search over shapes, conformers and spins, with the learned potential OrbMol-v2, 2 runs (4 to 5 atoms): 15 to 24 s each on 4 vCPUs (AMD EPYC).", "PBE0-D3(BJ) relaxations and vibrations, in the DFT code, 3 runs (1 to 5 atoms): 5 to 369 s each on 4 vCPUs (AMD EPYC, Intel Xeon).", "single points in four functionals, with PBE0's charges and bond orders, in the DFT code, 3 runs (1 to 5 atoms): 7 to 85 s each on 4 vCPUs (AMD EPYC, Intel Xeon).", "CCSD(T) in a triple-zeta basis, and MP2 in a quadruple-zeta one, in the DFT code, 2 runs (4 to 5 atoms): 50 to 121 s each on 8 vCPUs (AMD EPYC).", "CCSD(T) in a triple-zeta basis, and MP2 in a quadruple-zeta one, in the DFT code (1 atoms): 4 s on 4 vCPUs (AMD EPYC).", "PBE0-D3(BJ) single points of the two unrelaxed fragments, in the DFT code (4 atoms): 11 s on 4 vCPUs (AMD EPYC)."]}